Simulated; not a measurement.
{"material": "WSSe on MoSe₂", "family": "stacked monolayers of transition-metal dichalcogenides", "design": {"first": "MoSe2", "second": "WSSe"}, "what": "The band offsets of one monolayer on another. The barrier for an electron is the second sheet's conduction edge less the first's, and for a hole the first's valence edge less the second's. Where a sheet's two faces are of different elements, the one named last faces the other sheet. A polar sheet's free structure may be given either way up. No sheet's stability was tested. Structures are Cartesian, in Å.", "method": "Each free sheet is relaxed in r²SCAN+rVV10 within its structure type, after a rough relaxation in PBEsol. Its band edges against the vacuum are HSE06's, with r²SCAN's shift by spin–orbit coupling. A slightly strained common cell, relaxed in r²SCAN+rVV10, adds the dipole that joining makes. It stands for a twisted or incommensurate stack, on which the spacing and binding depend. The sheets' mixing of states and screening of each other are left out, as are excitons, and an alloy is one ordered cell. All is in VASP, without spin polarisation.", "check_against_measurements": {"summary": "Five measured barriers for electrons, all between dichalcogenides of Mo, W or Pt, were missed by 0.07 eV on average, and the difference between two that share a sheet by 0.13 eV, against 0.29 for predicting no change. Three are differences of excitons' energies that neglect their binding, so are probably too small (Baranowski 2017, Catanzaro 2023, Zhao 2024), one is converted from a valence offset (Li 2021, with Goryca 2019's gaps), and the only one from tunnelling spectra was missed by 0.26 eV (Zhang 2025). No polar sheet, no sheet of Zr, Hf or Pd, and no gap or binding energy was checked.", "properties": {"barrier for electrons": {"bar": "missed, with only five measured junctions and four independent changes, where it asks for six of each (their error in a change was 0.13 eV, against 0.29 for predicting none)", "least_change_taken_as_resolved": "0.3 eV"}}, "failed": {"barrier for holes": "an error in a change of 1.12 eV, against a bar of 0.35 and 1.07 for predicting no change, mostly through three doubtful measurements among nine"}}, "first": {"name": "MoSe2", "formula": "MoSe2", "structure_type": "trigonal prisms, like MoS₂", "edges_against_the_facing_vacuum_eV": {"r2SCAN": {"valence": -5.551, "conduction": -3.987}, "HSE06": {"valence": -5.744, "conduction": -3.84}, "HSE06_with_spin_orbit_shift": {"valence": -5.643, "conduction": -3.849}}, "edges_in_this_cell's_zone": ["K", "K"], "gap_eV": 1.795, "least_direct_gap_eV": 1.795, "vacuum_rise_from_far_to_facing_side_eV": 0.0, "before_relaxing": {"symbols": ["Se", "Mo", "Se"], "cell": [[3.3536, 0.0, 0.0], [-1.6768, 2.904303, 0.0], [0.0, 0.0, 17.349461]], "positions": [[-0.0, 1.936202, 7.0], [0.0, 0.0, 8.674731], [-0.0, 1.936202, 10.349461]]}, "relaxed": {"symbols": ["Se", "Mo", "Se"], "cell": [[3.307754, 0.0, 0.0], [-1.653877, 2.864599, 0.0], [0.0, 0.0, 17.318361]], "positions": [[-0.0, 1.909733, 7.0], [-0.0, 0.0, 8.65918], [-0.0, 1.909733, 10.318361]]}}, "second": {"name": "WSSe", "formula": "WSeS", "structure_type": "trigonal prisms, like MoS₂", "edges_against_the_facing_vacuum_eV": {"r2SCAN": {"valence": -5.272, "conduction": -3.432}, "HSE06": {"valence": -5.459, "conduction": -3.272}, "HSE06_with_spin_orbit_shift": {"valence": -5.229, "conduction": -3.325}}, "edges_in_this_cell's_zone": ["K", "K"], "gap_eV": 1.904, "least_direct_gap_eV": 1.904, "vacuum_rise_from_far_to_facing_side_eV": -0.709, "before_relaxing": {"symbols": ["S", "W", "Se"], "cell": [[3.1702, 0.0, 0.0], [-1.5851, 2.745474, 0.0], [0.0, 0.0, 17.387262]], "positions": [[0.0, 1.830316, 7.0], [0.0, 0.0, 8.583144], [0.0, 1.830316, 10.387262]]}, "relaxed": {"symbols": ["S", "W", "Se"], "cell": [[3.237731, 0.0, 0.0], [-1.618866, 2.803957, 0.0], [0.0, 0.0, 17.230382]], "positions": [[-0.0, 1.869305, 7.0], [-0.0, 0.0, 8.529773], [-0.0, 1.869305, 10.230382]]}}, "alignment": "type II, with electrons in MoSe₂ and holes in WSSe, 1.41 eV apart", "barriers_from_first_into_second_eV": {"electron": 0.492, "hole": -0.383}, "stack": {"principal_strains": [[-0.0105, -0.0105], [0.0109, 0.0109]], "spacing_A": 3.542, "rigid_binding_meV_per_A2": 17.55, "rise_of_second_sheet_by_the_dipole_eV": -0.032, "before_relaxing": {"symbols": ["Se", "Mo", "Se", "Se", "Mo", "Se", "Se", "Mo", "Se", "Se", "Mo", "Se", "Se", "Mo", "Se", "Se", "Mo", "Se", "Se", "Mo", "Se", "S", "W", "Se", "S", "W", "Se", "S", "W", "Se", "S", "W", "Se", "S", "W", "Se", "S", "W", "Se", "S", "W", "Se"], "cell": [[8.659358, 0.0, 0.0], [4.329678, 7.499224, 0.0], [0.0, 0.0, 23.824743]], "positions": [[8.659358, 4.999483, 7.0], [7.422306, 6.427907, 8.65918], [8.659358, 4.999483, 10.318361], [3.092628, 3.928165, 7.0], [10.514934, 5.356589, 8.65918], [3.092628, 3.928165, 10.318361], [6.185256, 2.856847, 7.0], [4.948204, 4.285271, 8.65918], [6.185256, 2.856847, 10.318361], [9.277883, 1.785529, 7.0], [8.040832, 3.213953, 8.65918], [9.277883, 1.785529, 10.318361], [3.711153, 0.714212, 7.0], [2.474102, 2.142636, 8.65918], [3.711153, 0.714212, 10.318361], [11.13346, 7.142118, 7.0], [5.56673, 1.071318, 8.65918], [11.13346, 7.142118, 10.318361], [5.56673, 6.0708, 7.0], [0.0, 0.0, 8.65918], [5.56673, 6.0708, 10.318361], [8.969357, 5.169483, 16.824743], [10.206408, 6.597907, 15.29497], [8.969357, 5.169483, 13.594361], [8.350832, 1.95553, 16.824743], [9.587883, 3.383953, 15.29497], [8.350832, 1.95553, 13.594361], [5.876729, 4.098165, 16.824743], [7.113781, 5.526589, 15.29497], [5.876729, 4.098165, 13.594361], [5.258204, 0.884212, 16.824743], [6.495255, 2.312636, 15.29497], [5.258204, 0.884212, 13.594361], [2.784102, 3.026847, 16.824743], [4.021153, 4.455271, 15.29497], [2.784102, 3.026847, 13.594361], [6.495255, 7.312118, 16.824743], [3.402628, 1.241318, 15.29497], [6.495255, 7.312118, 13.594361], [12.061985, 6.240801, 16.824743], [0.31, 0.17, 15.29497], [12.061985, 6.240801, 13.594361]]}, "relaxed": {"symbols": ["Se", "Mo", "Se", "Se", "Mo", "Se", "Se", "Mo", "Se", "Se", "Mo", "Se", "Se", "Mo", "Se", "Se", "Mo", "Se", "Se", "Mo", "Se", "S", "W", "Se", "S", "W", "Se", "S", "W", "Se", "S", "W", "Se", "S", "W", "Se", "S", "W", "Se", "S", "W", "Se"], "cell": [[8.659358, 0.0, 0.0], [4.329678, 7.499224, 0.0], [0.0, 0.0, 24.092243]], "positions": [[8.659304, 4.999466, 7.000167], [7.421321, 6.428495, 8.671168], [8.657298, 4.998312, 10.336502], [3.092663, 3.928255, 7.0], [10.514945, 5.357204, 8.670646], [3.094191, 3.931213, 10.341413], [6.185327, 2.856883, 7.000103], [4.949111, 4.285186, 8.671303], [6.185827, 2.853449, 10.344154], [9.277829, 1.785403, 7.000017], [8.040769, 3.212771, 8.670453], [9.281799, 1.78551, 10.341129], [3.711034, 0.714216, 7.00015], [2.474876, 2.143291, 8.670836], [3.710817, 0.71521, 10.345121], [11.133563, 7.141943, 7.000131], [5.566115, 1.071049, 8.670835], [11.130631, 7.14431, 10.343755], [5.566712, 6.070915, 7.000189], [-7.7e-05, -0.000393, 8.672026], [5.566005, 6.069123, 10.344672], [8.969218, 5.169727, 17.091475], [10.207126, 6.598935, 15.574251], [8.972267, 5.171144, 13.890573], [8.351481, 1.955997, 17.092243], [9.587939, 3.383286, 15.574113], [8.346525, 1.956632, 13.886039], [5.876221, 4.098323, 17.091941], [7.113394, 5.52761, 15.573392], [5.876206, 4.099439, 13.883532], [5.258561, 0.883912, 17.091694], [6.494613, 2.312693, 15.574308], [5.259502, 0.884773, 13.881523], [2.783974, 3.027078, 17.091685], [4.021023, 4.454666, 15.572906], [2.783445, 3.023444, 13.885438], [6.495369, 7.311617, 17.09189], [3.403267, 1.240559, 15.572943], [6.496235, 7.313581, 13.882602], [12.061666, 6.240634, 17.090784], [0.309907, 0.169933, 15.572423], [12.062083, 6.238176, 13.883672]]}}, "run_times": ["r²SCAN+rVV10 relaxation of a free sheet in VASP, on 10×10 k-points, 2 runs (3 atoms): 293 to 328 s each on 16 vCPUs (Intel Xeon).", "r²SCAN and HSE06 bands of a free sheet in VASP, on 18×18 k-points, 2 runs (3 atoms): 258 to 591 s each on 16 vCPUs (AMD EPYC, Intel Xeon).", "r²SCAN bands of a free sheet with spin–orbit coupling in VASP, on 36×36 k-points, 2 runs (3 atoms): 449 to 524 s each on 16 vCPUs (AMD EPYC, Intel Xeon).", "r²SCAN+rVV10 search for the stack's spacing in VASP, on 3×3 k-points (42 atoms): 996 s on 16 vCPUs (AMD EPYC).", "r²SCAN+rVV10 relaxation of the stack in VASP, on 3×3 k-points (42 atoms): 1,193 s on 16 vCPUs (Intel Xeon).", "r²SCAN+rVV10 energy and dipole of the stack in VASP, on 3×3 k-points (42 atoms): 592 s on 16 vCPUs (Intel Xeon).", "r²SCAN+rVV10 energy and dipole of the stack's lower sheet in VASP, on 3×3 k-points (21 atoms): 427 s on 16 vCPUs (AMD EPYC).", "r²SCAN+rVV10 energy and dipole of the stack's upper sheet in VASP, on 3×3 k-points (21 atoms): 333 s on 16 vCPUs (Intel Xeon)."]}